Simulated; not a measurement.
{"formula": "Ba2AuZn6Ga", "space_group": "C2/m", "property": "plasma frequency and Fermi velocity", "method": {"name": "r²SCAN", "program": "The DFT code and BoltzTraP2 26.3.1", "known_error": "In our tests on 28 metals, its plasma frequencies missed the measured ones by 13% in the median and were mostly too high, most of all in the magnets Fe and FeSn, at 1.7 and 2.6 times the measured."}, "notes": ["BoltzTraP2 interpolated the bands from 690 irreducible k-points. The sums over the Fermi surface are at 300 K, without spin–orbit coupling. The plasma frequency is Drude's, unscreened. All electrons are taken to have one mean free path λ, which isn't calculated. Correlations that make electrons heavier are left out."], "structure": {"cell": {"a": 12.32, "b": 6.211, "c": 7.595, "beta": 128.37}, "sites": [["Ba", "4i", 0.2322, 0, 0.8278], ["Au", "2a", 0, 0, 0], ["Zn", "4i", 0.248, 0, 0.3647], ["Zn", "8j", 0.0654, 0.2774, 0.295], ["Ga", "2d", 0, 0.5, 0.5]], "relaxed_in": "r²SCAN", "starting_structure": "a calculated one from the Alexandria database"}, "values": {"plasma_frequency_eV": 3.03, "rms_fermi_velocity_1e5_m_per_s": 4.47, "resistivity_times_mean_free_path_1e-16_ohm_m2": 25.4, "lowest_plasma_frequency_eV": 2.47, "highest_plasma_frequency_eV": 3.28, "resistivity_times_mean_free_path_along_best_axis_1e-16_ohm_m2": 21.5, "resistivity_times_mean_free_path_along_worst_axis_1e-16_ohm_m2": 36.7}, "ground_state": {"method": "r²SCAN", "program": "dft", "energy_above_hull_meV_per_atom": 99, "magnetic_order": "none"}, "notes_on_the_results": {"notes": ["The plasma frequency is 3.28 eV along b, 3.26 at 8° from the normal to the bc plane and 2.47 at 8° from c, with a root mean square of 3.03. On their own k-mesh, these sums have 0.40 states per eV and atom at the Fermi level.", "The resistivity times λ is 21.5 × 10⁻¹⁶ Ω m² along b, 22.5 at 8° from the normal to the bc plane and 36.7 at 8° from c, with a harmonic mean of 25.4."]}, "run_times": {"this_property": ["r²SCAN single point with band energies, 5 runs (10 atoms, 192 k-points): from 13 s (bands at 95 k-points) to 38 s (bands at 280 k-points) on 16 vCPUs (Intel Xeon), summing to 2.5 min.", "BoltzTraP2, band interpolation and Boltzmann transport, 3 runs (10 atoms, 4 bands): from 3 s (95 irreducible k-points) to 5 s (690 irreducible k-points) on 4 vCPUs (Intel Xeon), summing to 11 s.", "Together these used 40 vCPU-minutes."]}}